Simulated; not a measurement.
{"formula": "C12H9BrN4O", "space_group": "P-1", "property": "relaxed structure and formation energy", "method": {"name": "r²SCAN+rVV10", "program": "dft", "known_error": "On molecular and organic crystals with hydrogen in our tests, none with a Hubbard U, it put 14 formation energies 0.1 eV per atom below their measured enthalpies, and made volumes 5% too small, on average. Its competing phases and elements may have used any of our builds. Put on one zero, their energies agreed within 0.13 meV per atom in nine of ten, but about one magnetic run in fifty ended in another state."}, "notes": ["DFT took every step of the relaxation. No distortion of lower symmetry was looked for, except any that an order of spins or orbitals brings, so the crystal may be unstable against one.", "The hull is built from a list of measured and predicted phases of these elements, in the same method. Most of those were relaxed by a learned potential and then loosely by DFT, which in a few left the potential's cell as it was.", "The formation energy leaves out zero-point energy, which matters with so much hydrogen, and in our tests those of compounds rich in N–H bonds lay 0.06 to 0.19 eV per atom below their measured enthalpies.", "The cohesive energy is relative to free atoms, and not to free molecules.", "An organic compound can lie far above the hull and still keep, since its bonds change only over high barriers.", "The groups are judged by their atoms' distances, and leave out bonds to metals.", "A label such as C1 counts that element's sites, in the structure's order.", "The formation energy is relative to graphite, H₂ molecules, O₂ molecules, N₂ molecules and solid Br₂.", "Our list of phases has no other structure of this formula, so none was compared.", "In a crystal of molecules, the gap in r²SCAN+rVV10 was typically 35 to 45% narrower than by G₀W₀ in our tests."], "caution": "Some of these results are doubtful; see the notes after them.", "values": {"formation_energy_eV_per_atom": -0.005, "energy_above_hull_meV_per_atom": 319, "cohesive_energy_eV_per_atom": 5.08, "band_gap_eV": 2.33, "gap_is_direct": false, "least_direct_gap_eV": 2.38, "density_g_per_cm3": 1.83, "volume_Å3_per_atom": 10.23, "magnetic_order": "none", "covalent_groups_of_non_metals_per_formula_unit": {"C12H9BrN4O": 1}, "dimensions_of_bonding": 0, "is_polar": false, "nearest_neighbours_Å": {"H–N": 1.02, "C–H": 1.08, "C–O": 1.22, "C–N": 1.29, "C–C": 1.38, "C–Br": 1.9}, "neighbours": {"C1, C3, C10 and C12": "1 H at 1.08 to 1.09 Å and 2 C at 1.38 to 1.40 Å (C–C–C 119 to 121°)", "C2, C4, C6 and C11": "1 H at 1.08 to 1.09 Å, 1 N at 1.29 to 1.33 Å and 1 C at 1.39 to 1.45 Å (N–C–C 121 to 122°)", "C5": "3 C (2 at 1.40 and 1 at 1.45 Å)", "C7": "1 N at 1.33 Å and 2 C at 1.40 and 1.50 Å", "C8": "1 O at 1.22 Å, 1 N at 1.36 Å and 1 C at 1.50 Å", "C9": "2 C at 1.39 Å (121° apart) and 1 Br at 1.90 Å", "H1": "1 N at 1.02 Å, facing 1 O at 2.68 Å (N–H···O 140°), with 1 N to the side at 2.20 Å (N–H···N 106°)", "H2, H3, H4, H5, H6, H7, H8 and H9": "1 C at 1.08 to 1.09 Å", "O": "1 C at 1.22 Å", "N1 and N4": "2 C at 1.33 Å (117° apart)", "N2": "1 C at 1.29 Å and 1 N at 1.36 Å (C–N–N 114°)", "N3": "1 H at 1.02 Å, 1 N at 1.36 Å and 1 C at 1.36 Å (N–N–C 122°)", "Br": "1 C at 1.90 Å"}, "lowest_mixture_of_other_formulas": [{"formula": "C", "share_of_atoms": 0.389}, {"formula": "NH4Br", "space_group": "P-43m", "share_of_atoms": 0.222, "formation_energy_eV_per_atom": -0.6, "structure_is_from": "the Materials Project"}, {"formula": "NH4CH2O2N", "space_group": "Ibam", "share_of_atoms": 0.204, "formation_energy_eV_per_atom": -0.731, "structure_is_from": "the Materials Project"}, {"formula": "C3H6N6", "space_group": "P2_1/c", "share_of_atoms": 0.185, "formation_energy_eV_per_atom": -0.23}], "energy_above_that_mixture_meV_per_atom": 319}, "structure": {"cell": {"a": 5.796, "b": 7.73, "c": 12.692, "alpha": 91.5, "beta": 83.13, "gamma": 78.4}, "sites": [["C", "2i", 0.0332, 0.0171, 0.2734], ["C", "2i", -0.0316, 0.4845, 0.2898], ["C", "2i", 0.0852, 0.9281, 0.3639], ["C", "2i", 0.1722, 0.1303, 0.0991], ["C", "2i", 0.2151, 0.0379, 0.1948], ["C", "2i", 0.1642, 0.4123, 0.3397], ["C", "2i", 0.2134, 0.5724, 0.158], ["C", "2i", 0.248, 0.6684, 0.0585], ["C", "2i", 0.3214, 0.8618, 0.3762], ["C", "2i", 0.4512, 0.97, 0.2094], ["C", "2i", 0.4102, 0.4955, 0.2066], ["C", "2i", 0.5051, 0.8814, 0.2995], ["H", "2i", 0.1096, 0.302, 0.9448], ["H", "2i", 0.0557, 0.087, 0.575], ["H", "2i", 0.2101, 0.5238, 0.6763], ["H", "2i", 0.1492, 0.9249, 0.7357], ["H", "2i", 0.1416, 0.3487, 0.4144], ["H", "2i", 0.3291, 0.1523, 0.0488], ["H", "2i", 0.3127, 0.1724, 0.69], ["H", "2i", 0.412, 0.5004, 0.8295], ["H", "2i", 0.4071, 0.0106, 0.8505], ["O", "2i", 0.4425, 0.6951, 0.0222], ["N", "2i", -0.0073, 0.5654, 0.1991], ["N", "2i", 0.0384, 0.8131, 0.9251], ["N", "2i", 0.0434, 0.7232, 0.0156], ["N", "2i", 0.3854, 0.4163, 0.2981], ["Br", "2i", 0.3984, 0.7467, 0.5013]], "relaxed_in": "r²SCAN+rVV10", "before_relaxation": {"source": "a measured one from the Crystallography Open Database", "space_group": "P-1", "cell": {"a": 5.895, "b": 7.694, "c": 14.029, "alpha": 83.27, "beta": 80.09, "gamma": 72.44}, "sites": [["C", "2i", 0.0083, 0.036, 0.2494], ["C", "2i", 0.0148, 0.4595, 0.3008], ["C", "2i", 0.0571, 0.9466, 0.3372], ["C", "2i", 0.146, 0.1511, 0.0827], ["C", "2i", 0.1898, 0.0575, 0.1764], ["C", "2i", 0.2126, 0.3849, 0.3467], ["C", "2i", 0.2458, 0.5544, 0.1727], ["C", "2i", 0.2732, 0.6545, 0.0745], ["C", "2i", 0.2919, 0.8757, 0.3537], ["C", "2i", 0.4264, 0.9854, 0.1945], ["C", "2i", 0.4426, 0.477, 0.2191], ["C", "2i", 0.4775, 0.8941, 0.2827], ["H", "2i", 0.0565, 0.3198, 0.9351], ["H", "2i", 0.0679, 0.0661, 0.6147], ["H", "2i", 0.1337, 0.5501, 0.6679], ["H", "2i", 0.1509, 0.9167, 0.7614], ["H", "2i", 0.1927, 0.3276, 0.4084], ["H", "2i", 0.2748, 0.1734, 0.0398], ["H", "2i", 0.3639, 0.1545, 0.7061], ["H", "2i", 0.4082, 0.5148, 0.8123], ["H", "2i", 0.4484, 0.0011, 0.8533], ["O", "2i", 0.4594, 0.6854, 0.0392], ["N", "2i", 0.0274, 0.5453, 0.2129], ["N", "2i", 0.0613, 0.7962, 0.9432], ["N", "2i", 0.0701, 0.7051, 0.0338], ["N", "2i", 0.4307, 0.3907, 0.3071], ["Br", "2i", 0.364, 0.7564, 0.4749]]}}, "measured": ["Measured at an unlisted temperature: a = 5.895 Å, b = 7.694 Å, c = 14.029 Å, α = 83.27°, β = 80.09° and γ = 72.44° (Hameed et al., Acta Crystallographica E, 2013; COD 2238166). The relaxed volume is 7.4% smaller. In the measured cell, the relaxed fractional coordinates put the farthest atom 0.57 Å from its measured place."], "notes_on_the_results": {"notes": ["The crystal's relaxation moved far from the starting structure.", "Its volume ends 7% smaller and its cell's c ends 10% shorter than in the measured structure from which it began. The calculation leaves out thermal and zero-point expansion.", "The strongest bonds, judged by their lengths, form separate C₁₂H₉ON₄Br groups, and the shortest contact between those is H–O at 2.09 Å. Between atoms other than H it is O–O at 2.98 Å.", "No moments survive from a start with parallel spins.", "The band gap is indirect, from a point near k = (0.05, 0.29, −0.46) to the zone-boundary point k = (0.5, 0.5, 0). The least direct gap lies at a point near k = (0.46, 0.33, 0.08). Here k is in the reciprocal axes of the conventional cell."]}, "run_times": {"relaxation_and_ground_state": ["The learned potential PET-MAD, first guess at the structure, which DFT may not use (54 atoms): 38 s on 4 vCPUs (Intel Xeon).", "r²SCAN+rVV10 single point, 2 runs (54 atoms, 18 k-points, spin-polarised): 10 to 21 s each on 16 vCPUs.", "r²SCAN+rVV10 relaxation, 7 runs (54 atoms): from 8 s (12 k-points, 2 steps) to 50 s (12 k-points, 16 steps) on 16 vCPUs, summing to 3.5 min.", "r²SCAN+rVV10 single point with band energies, 3 runs (54 atoms, 18 k-points): from 11 s (bands at 15 k-points) to 32 s (bands at 82 k-points) on 16 vCPUs (Intel Xeon), summing to 59 s.", "Together these used 83 vCPU-minutes."]}}